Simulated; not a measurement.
{"formula": "Cs2Rb5O2Br3", "space_group": "I4/mmm", "property": "electric field gradients and quadrupole couplings", "method": {"name": "r²SCAN+rVV10", "program": "dft", "known_error": "In our tests on 74 crystals, 83 quadrupole couplings of various elements lay typically 10% from the measured ones, and within 25% four times in five, though small ones can be far off."}, "notes": ["The gradients are for atoms at rest. Vzz is the tensor's principal value of largest size. A coupling is the size of eQVzz/h, for the isotope's tabulated quadrupole moment Q (Stone, IAEA, INDC(NDS)-0833, 2021). A site's number counts its element's sites in the structure's order."], "caution": "The crystal's structure or ground state is in some doubt; see the notes after the results.", "structure": {"cell": {"a": 5.444, "c": 28.388}, "sites": [["Cs", "4e", 0, 0, 0.1919], ["Rb", "2a", 0, 0, 0], ["Rb", "8g", 0, 0.5, 0.093], ["O", "4e", 0, 0, 0.0969], ["Br", "2b", 0, 0, 0.5], ["Br", "4e", 0, 0, 0.3256]], "relaxed_in": "r²SCAN+rVV10", "starting_structure": "a calculated one from the Alexandria database"}, "values": {"sites": {"Cs": {"Vzz_1e21_V_per_m2": -15.2, "asymmetry": 0.0, "isotope": "133Cs", "quadrupole_coupling_size_MHz": 1.26, "highest_NQR_line_MHz": 0.27}, "Rb1": {"Vzz_1e21_V_per_m2": -19.9, "asymmetry": 0.0, "isotope": "87Rb", "quadrupole_coupling_size_MHz": 64.3, "highest_NQR_line_MHz": 32.1}, "Rb2": {"Vzz_1e21_V_per_m2": -18.9, "asymmetry": 0.14, "isotope": "87Rb", "quadrupole_coupling_size_MHz": 61.1, "highest_NQR_line_MHz": 30.6}, "O": {"Vzz_1e21_V_per_m2": -0.153, "asymmetry": 0.0, "isotope": "17O", "quadrupole_coupling_size_MHz": 0.095, "highest_NQR_line_MHz": 0.028}, "Br1": {"Vzz_1e21_V_per_m2": -2.21, "asymmetry": 0.0, "Vzz_axis": "along c", "isotope": "79Br", "quadrupole_coupling_size_MHz": 16.5, "highest_NQR_line_MHz": 8.27}, "Br2": {"Vzz_1e21_V_per_m2": -1.36, "asymmetry": 0.0, "Vzz_axis": "along c (towards a neighbouring Cs)", "isotope": "79Br", "quadrupole_coupling_size_MHz": 10.1, "highest_NQR_line_MHz": 5.06}}}, "ground_state": {"method": "r²SCAN+rVV10", "program": "dft", "energy_above_hull_meV_per_atom": 10, "magnetic_order": "none"}, "notes_on_the_results": {"notes": ["By Löwdin's projections, Br1's p orbital along the axis of Vzz holds 1.92 electrons, and the two across it 1.91 each on average; Br2's p orbital along the axis of Vzz holds 1.88 electrons, and the two across it 1.85 each on average. These counts move charge from anions to cations, so they compare only between sites with like neighbours, and to about 0.03 electron. In our tests an imbalance of under 0.2 electron followed the gradient poorly.", "The remaining notes are on the crystal's structure and ground state.", "At its size, the gap in r²SCAN+rVV10 is typically 20 to 40% too narrow, by our tests, and can be under half the real one."]}, "run_times": {"this_property": ["r²SCAN+rVV10 single point with electric field gradients (12 atoms, 100 k-points): 18 s on 4 vCPUs (Intel Xeon).", "r²SCAN+rVV10 single point (12 atoms, 100 k-points): 21 s on 4 vCPUs (Intel Xeon).", "Together these used 2.6 vCPU-minutes."]}}